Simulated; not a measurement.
{"formula": "Ba3RuO7", "space_group": "P4/mbm", "property": "Bader charges", "method": {"name": "r²SCAN, with Bader's analysis of the density", "program": "our DFT code", "known_error": "In our tests on over 100 crystals, our DFT code's and VASP's mean charges of an element differed by 0.01 e in the median, and by about 0.3 e at most, in perchlorates, where our DFT code's match a calculation with all the electrons."}, "notes": ["Sites are numbered by element in the order of the structure's list, and are given only where an element's atoms differ by 0.05 e or more.", "A Bader charge is not an oxidation state: in a salt it's usually smaller, and in an alloy it also counts how the atoms share the space.", "Our own script averages the atoms' charges, and gives any maximum of the density on a bond between two like atoms of a non-metal or metalloid to those atoms.", "Electrons between the atoms, as in an electride, count as an atom's unless the density has a maximum there."], "caution": "The crystal's structure or ground state is in some doubt; see the notes after the results.", "structure": {"cell": {"a": 7.775, "c": 5.684}, "sites": [["Ba", "2a", 0, 0, 0], ["Ba", "4h", 0.1816, 0.6816, 0.5], ["Ru", "2d", 0, 0.5, 0], ["O", "2b", 0, 0, 0.5], ["O", "4g", 0.1685, 0.6685, 0], ["O", "8k", 0.3821, 0.8821, 0.233]], "relaxed_in": "r²SCAN", "starting_structure": "a calculated one from the Alexandria database"}, "values": {"mean_charges_e": {"Ba": 1.61, "Ru": 2.47, "O": -1.04}, "charges_of_unlike_sites_e": {"O1": -1.35, "O2": -0.98, "O3": -0.99}, "mean_basin_volumes_Å3": {"Ba": 22.9, "Ru": 8.3, "O": 13.5}}, "ground_state": {"method": "r²SCAN", "program": "our DFT code", "energy_above_hull_meV_per_atom": 136, "magnetic_order": "none"}, "notes_on_the_results": {"notes": ["The remaining notes are on the crystal's structure and ground state.", "The ground state's bands, in r²SCAN, touch or overlap only slightly, and that functional can close a real gap."]}, "run_times": {"this_property": ["Our DFT code, r²SCAN single point with Bader charges (22 atoms, 250 k-points): 14 s on 16 vCPUs (AMD EPYC)."]}}